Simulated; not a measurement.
{"subject": "A step of wet etching: the Ge–O bond of Ge(OH)₃–OGe(OH)₃, attacked in water by F⁻, with 4 further water molecules", "context": "The cluster is a free molecule that stands for one site of GeO₂, with no lattice to hold it. The etchant is met in ammonium fluoride and buffered HF. Clusters and etchants are crossed systematically, so this needn't be a workable etch, and one step's rate isn't a film's etch rate.", "cluster_smiles": "[OH][Ge]([OH])([OH])[O:2][Ge:1]([OH])([OH])[OH]", "etchant_smiles": "[F-:3]", "numbered_atoms": "1 is the centre, 2 leaves it, and 3 or an atom like it attacks. Protons on N, O, S and halogens are free to move, so the names are of the starting forms.", "total_charge": -1, "method": {"search": "A learned potential (OrbMol-v2), with a correction for the solvent that we fitted to DFT, searched at random for the complexes, intermediates and saddles, with protons passing directly or by way of the other molecules. It kept only paths on which the named etchant breaks the named bond, though a water may bind the centre too, and which leave the cluster's other bonds whole. So an attack by another of the molecules, on another bond or on a capping group may be faster. Most of that search ran on a quicker network that we taught to copy the potential, which then refined the lowest. All structures are closed shells, so no path by way of radicals, or of the solid's own electrons and holes, was searched.", "structures_and_vibrations": "B3LYP-D4 in PySCF, in a C-PCM continuum of water with SMD's radii (but at least 2 Å for metals), then converged the lowest candidates, followed each saddle downhill to both its ends by relaxations in short steps, and gave the vibrations, by differences of its forces. Its basis is def2-SVP on H to F, and def2-TZVP on heavier atoms without the main groups' f functions, with diffuse functions on N, chalcogens and halogens. Every structure, vibration and energy here is from DFT or beyond. ", "energies": "Final energies are single points by PySCF, in the def2-TZVPD basis with density fitting, in SMD's continuum of water at 25 °C, with SMD18's radii for Br and I and at least 2 Å for each metal. Elements past Kr have def2's scalar-relativistic core potentials, and there is no other relativity, no spin–orbit coupling and no counterpoise correction. The second continuum is C-PCM, with 1.2 times the van der Waals radii (1.32 Å for H, and at least 2.4 Å for metals) and no surface tensions. The values in a vacuum are on the same structures. There most ions with two or more negative charges don't bind their last electrons, which only the basis holds in. CCSD(T) is a composite estimate of its basis limit in a vacuum, with ωB97M-V's solvation energy added: Hartree–Fock in quadruple zeta, MP2's correlation extrapolated from triple and quadruple zeta (both by PySCF), and Psi4's DLPNO-CCSD(T) less its local MP2 in triple zeta, with its normal cut-offs, but for a tight one on pairs and looser ones on triples. The bases are jun-cc-pV(n+d)Z for H, B to F and Al to Cl, cc-pwCVnZ for the d block, and aug-cc-pwCVnZ less its highest diffuse shell for the heavier p block, with core potentials from Cu on. The d block's outer cores and the heavier p block's d shells are correlated, and other cores are frozen. On 14 small reactions of ours, the local approximation was 0.014 eV (0.6% of their mean size) from canonical CCSD(T) on average, and at most 0.04 eV (3%), and bound every complex a little too weakly.", "charges_and_bond_orders": "Charges, Wiberg's bond orders (both in intrinsic atomic orbitals) and frontier levels are ωB97M-V's in SMD. Atoms are numbered by their lines in that point's own structure, and angles are in degrees.", "free_energies": "A free energy adds to each method's energy the zero-point and thermal terms of a rigid rotor and harmonic oscillator, with Grimme's free-rotor entropy for soft modes, at 1 mol/L. Each state is the lowest arrangement that was found for it, with no symmetry number or entropy of conformers, so values are for one bond. Changes of conformer and of hydrogen bonds, the moves of protons away from an intermediate's centre or within the reactants' and products' complexes, and a metal's uptake of water are all taken to be fast.", "barriers_and_rates": "The barrier is the largest rise in free energy along the path, from the separate reactants, their complex, or any intermediate that is reached before that rise's top. B3LYP-D4, with estimated thermal terms, judges which minima off the path are so reached. But where such a minimum seemed deep enough to raise the barrier, and its way in lay within about 30 kJ/mol of that top, ωB97M-V at 25 °C settles it for all methods. Every method's barrier is along the path that is lowest by ωB97M-V, which needn't be its own lowest. Rates are Eyring's, with no tunnelling or recrossing. The continuum is that of pure water at 25 °C at every temperature, which is a rough stand-in for a hot or concentrated bath, and its own entropy is counted in the energy. Bringing molecules together costs a gas's entropy here, so a barrier from the separate reactants probably grows too fast with temperature, by roughly 15 kJ/mol in 100 K, and these rates give no reliable activation energy."}, "known_errors": "These calculations missed their check against measurements, in every method. On 31 measured rates of molecules in water, ωB97M-V's barriers are 13 kJ/mol (17%) off on average, which is over a hundredfold in rate. It orders 49 of 53 clearly different pairs of molecules' rates rightly, but its differences are about as far off as the measured ones are large. Against 19 etch rates of Si, Ge and their compounds, each taken as one site's barrier, it's 27 kJ/mol (30%) off, and orders only 16 of 21 clear pairs rightly, so it doesn't predict selectivities. Its 22 activation energies are 30 kJ/mol (51%) too low on average. No molecule tested an oxidation, fluoride's attack on Si, or any bond of Si or Ge but Si–O, and nothing tested HfO₂, ZrO₂, a low-k film or any III–V compound but AlN. In our own tests, three new searches in place of the one, with an earlier and less thorough way of following them up, moved 102 barriers by 4 kJ/mol (6%) on average, 13 of them by over 10, and by at most 26. Converging and vibrating the structures again in a triple-zeta basis on every atom moved 21 smaller cases' barriers by 1.2 kJ/mol (1.4%) on average, and by at most 4. The forces leave out the grid's response. Adding it, on a finer grid, moved 34 structures' free energies by 0.3 kJ/mol on average (0.4% of a typical barrier), and by at most 3.", "separate_reactants": {"about": "The zero of every level is the cluster alone at 1 mol/L, and the etchant together with its waters at 1 mol/L, each in the continuum. The etchant's waters are arranged as in a further search, for forms with fewer hydrogen bonds, whose softer vibrations lower the free energy. ", "cluster": {"centre": "Ge6", "centre's_charge": 1.8, "centre's_neighbours": [{"atoms": "Ge6–O5", "group": "O(Ge), which leaves", "length_ang": 1.78, "bond_order": 0.73, "charge": -0.94, "hydrogen_bonds_accepted": 0}, {"atoms": "Ge6–O7", "group": "OH", "length_ang": 1.769, "bond_order": 0.79, "charge": -0.87, "hydrogen_bonds_accepted": 0, "angle_from_the_leaving_atom": 110}, {"atoms": "Ge6–O8", "group": "OH", "length_ang": 1.774, "bond_order": 0.78, "charge": -0.88, "hydrogen_bonds_accepted": 0, "angle_from_the_leaving_atom": 110}, {"atoms": "Ge6–O9", "group": "OH", "length_ang": 1.768, "bond_order": 0.79, "charge": -0.87, "hydrogen_bonds_accepted": 0, "angle_from_the_leaving_atom": 111}], "highest_filled_eV": -11.494, "lowest_empty_eV": 0.254}, "etchant_with_its_waters": {"molecules": "F⁻ + 4 H₂O", "highest_filled_eV": -11.175, "imaginary_modes_counted_as_real_per_cm": ["52i", "10i"]}}, "mechanism": "associative: the centre takes a new group, and the bond breaks afterwards", "lowest_path_found": [{"point": "the reactants' complex", "molecules": "Ge₂H₆O₇ + F⁻ + 4 H₂O", "free_energy_at_25_C_kJ_per_mol": {"ωB97M-V": 7.2, "PBE0-D3(BJ)": 0.8, "r²SCAN-D4": -7.3, "LC-ωPBE-D3(BJ)": 13.5, "ωB97M-V in C-PCM": -6.5}, "energy_without_thermal_terms_by_ωB97M-V_kJ_per_mol": -92.7, "centre": "Ge6", "centre's_charge": 1.77, "centre's_neighbours": [{"atoms": "Ge6–O5", "group": "O(Ge), which leaves", "length_ang": 1.786, "bond_order": 0.72, "charge": -0.95, "hydrogen_bonds_accepted": 0}, {"atoms": "Ge6–O7", "group": "OH", "length_ang": 1.766, "bond_order": 0.8, "charge": -0.89, "hydrogen_bonds_accepted": 0, "angle_from_the_leaving_atom": 108}, {"atoms": "Ge6–O8", "group": "OH", "length_ang": 1.761, "bond_order": 0.82, "charge": -0.89, "hydrogen_bonds_accepted": 0, "angle_from_the_leaving_atom": 110}, {"atoms": "Ge6–O9", "group": "OH", "length_ang": 1.779, "bond_order": 0.75, "charge": -0.87, "hydrogen_bonds_accepted": 1, "angle_from_the_leaving_atom": 109}]}, {"point": "saddle 1", "what": "Between the two ends of its descents, Ge6–F10 forms.", "unstable_mode_per_cm": "101i", "that_mode_mostly_changes": ["Ge6–F10"], "free_energy_at_25_C_kJ_per_mol": {"ωB97M-V": 18.7, "PBE0-D3(BJ)": 21.1, "r²SCAN-D4": 8.0, "LC-ωPBE-D3(BJ)": 28.9, "ωB97M-V in C-PCM": 3.8}, "energy_without_thermal_terms_by_ωB97M-V_kJ_per_mol": -77.2, "centre": "Ge6", "centre's_charge": 1.74, "centre's_neighbours": [{"atoms": "Ge6–O5", "group": "O(Ge), which leaves", "length_ang": 1.778, "bond_order": 0.73, "charge": -0.94, "hydrogen_bonds_accepted": 0}, {"atoms": "Ge6–O7", "group": "OH", "length_ang": 1.789, "bond_order": 0.74, "charge": -0.85, "hydrogen_bonds_accepted": 1, "angle_from_the_leaving_atom": 116}, {"atoms": "Ge6–O8", "group": "OH", "length_ang": 1.785, "bond_order": 0.77, "charge": -0.87, "hydrogen_bonds_accepted": 0, "angle_from_the_leaving_atom": 118}, {"atoms": "Ge6–O9", "group": "OH", "length_ang": 1.808, "bond_order": 0.7, "charge": -0.91, "hydrogen_bonds_accepted": 0, "angle_from_the_leaving_atom": 96}, {"atoms": "Ge6–F10", "group": "F", "length_ang": 2.311, "bond_order": 0.2, "charge": -0.63, "hydrogen_bonds_accepted": 3, "angle_from_the_leaving_atom": 83}]}, {"point": "intermediate 1", "what": "an adduct", "molecules": "Ge₂H₆O₇F⁻ + 4 H₂O", "free_energy_at_25_C_kJ_per_mol": {"ωB97M-V": 2.8, "PBE0-D3(BJ)": 4.0, "r²SCAN-D4": -8.3, "LC-ωPBE-D3(BJ)": 12.5, "ωB97M-V in C-PCM": -19.7}, "energy_without_thermal_terms_by_ωB97M-V_kJ_per_mol": -98.8, "centre": "Ge6", "centre's_charge": 1.76, "centre's_neighbours": [{"atoms": "Ge6–O5", "group": "O(Ge), which leaves", "length_ang": 1.847, "bond_order": 0.61, "charge": -0.97, "hydrogen_bonds_accepted": 0}, {"atoms": "Ge6–O7", "group": "OH", "length_ang": 1.811, "bond_order": 0.7, "charge": -0.84, "hydrogen_bonds_accepted": 1, "angle_from_the_leaving_atom": 90}, {"atoms": "Ge6–O8", "group": "OH", "length_ang": 1.812, "bond_order": 0.7, "charge": -0.84, "hydrogen_bonds_accepted": 1, "angle_from_the_leaving_atom": 93}, {"atoms": "Ge6–O9", "group": "OH", "length_ang": 1.825, "bond_order": 0.66, "charge": -0.83, "hydrogen_bonds_accepted": 2, "angle_from_the_leaving_atom": 92}, {"atoms": "Ge6–F10", "group": "F", "length_ang": 1.891, "bond_order": 0.46, "charge": -0.66, "hydrogen_bonds_accepted": 0, "angle_from_the_leaving_atom": 178}]}, {"point": "saddle 2", "what": "Between the two ends of its descents, H20 moves from O14 to O5.", "unstable_mode_per_cm": "652i", "that_mode_mostly_changes": ["O5–H20", "O14–H20"], "free_energy_at_25_C_kJ_per_mol": {"ωB97M-V": 63.2, "PBE0-D3(BJ)": 55.7, "r²SCAN-D4": 37.1, "LC-ωPBE-D3(BJ)": 69.3, "ωB97M-V in C-PCM": 51.9}, "energy_without_thermal_terms_by_ωB97M-V_kJ_per_mol": -30.7, "centre": "Ge6", "centre's_charge": 1.76, "centre's_neighbours": [{"atoms": "Ge6–O5", "group": "O(Ge), which leaves", "length_ang": 1.93, "bond_order": 0.49, "charge": -0.88, "hydrogen_bonds_accepted": 1}, {"atoms": "Ge6–O7", "group": "OH", "length_ang": 1.801, "bond_order": 0.73, "charge": -0.89, "hydrogen_bonds_accepted": 0, "angle_from_the_leaving_atom": 87}, {"atoms": "Ge6–O8", "group": "OH", "length_ang": 1.81, "bond_order": 0.7, "charge": -0.84, "hydrogen_bonds_accepted": 1, "angle_from_the_leaving_atom": 89}, {"atoms": "Ge6–O9", "group": "OH", "length_ang": 1.797, "bond_order": 0.72, "charge": -0.87, "hydrogen_bonds_accepted": 1, "angle_from_the_leaving_atom": 94}, {"atoms": "Ge6–F10", "group": "F", "length_ang": 1.87, "bond_order": 0.48, "charge": -0.65, "hydrogen_bonds_accepted": 0, "angle_from_the_leaving_atom": 176}], "other_changing_bonds": [{"atoms": "O5–H20", "length_ang": 1.235, "bond_order": 0.39}, {"atoms": "O14–H20", "length_ang": 1.191, "bond_order": 0.44}]}, {"point": "intermediate 2", "what": "an adduct", "molecules": "Ge₂H₆O₇F⁻ + 4 H₂O", "free_energy_at_25_C_kJ_per_mol": {"ωB97M-V": 57.1, "PBE0-D3(BJ)": 58.4, "r²SCAN-D4": 41.0, "LC-ωPBE-D3(BJ)": 69.3, "ωB97M-V in C-PCM": 38.1}, "energy_without_thermal_terms_by_ωB97M-V_kJ_per_mol": -47.8, "centre": "Ge6", "centre's_charge": 1.78, "centre's_neighbours": [{"atoms": "Ge6–O5", "group": "OH(Ge), which leaves", "length_ang": 1.947, "bond_order": 0.44, "charge": -0.81, "hydrogen_bonds_accepted": 0}, {"atoms": "Ge6–O7", "group": "OH", "length_ang": 1.793, "bond_order": 0.74, "charge": -0.88, "hydrogen_bonds_accepted": 0, "angle_from_the_leaving_atom": 88}, {"atoms": "Ge6–O8", "group": "OH", "length_ang": 1.802, "bond_order": 0.71, "charge": -0.85, "hydrogen_bonds_accepted": 1, "angle_from_the_leaving_atom": 88}, {"atoms": "Ge6–O9", "group": "OH", "length_ang": 1.798, "bond_order": 0.72, "charge": -0.86, "hydrogen_bonds_accepted": 1, "angle_from_the_leaving_atom": 87}, {"atoms": "Ge6–F10", "group": "F", "length_ang": 1.854, "bond_order": 0.5, "charge": -0.64, "hydrogen_bonds_accepted": 0, "angle_from_the_leaving_atom": 179}]}, {"point": "saddle 3", "what": "Between the two ends of its descents, Ge6–O5 breaks and H17 moves from O9 to O4.", "unstable_mode_per_cm": "702i", "that_mode_mostly_changes": ["O4–H17", "O9–H17"], "free_energy_at_25_C_kJ_per_mol": {"ωB97M-V": 61.6, "PBE0-D3(BJ)": 56.4, "r²SCAN-D4": 40.3, "LC-ωPBE-D3(BJ)": 73.0, "ωB97M-V in C-PCM": 41.8}, "energy_without_thermal_terms_by_ωB97M-V_kJ_per_mol": -30.6, "centre": "Ge6", "centre's_charge": 1.78, "centre's_neighbours": [{"atoms": "Ge6–O5", "group": "OH(Ge), which leaves", "length_ang": 2.576, "bond_order": 0.13, "charge": -0.86, "hydrogen_bonds_accepted": 0}, {"atoms": "Ge6–O7", "group": "OH", "length_ang": 1.791, "bond_order": 0.73, "charge": -0.86, "hydrogen_bonds_accepted": 1, "angle_from_the_leaving_atom": 77}, {"atoms": "Ge6–O8", "group": "OH", "length_ang": 1.775, "bond_order": 0.77, "charge": -0.86, "hydrogen_bonds_accepted": 0, "angle_from_the_leaving_atom": 80}, {"atoms": "Ge6–O9", "group": "OH", "length_ang": 1.742, "bond_order": 0.87, "charge": -0.91, "hydrogen_bonds_accepted": 1, "angle_from_the_leaving_atom": 84}, {"atoms": "Ge6–F10", "group": "F", "length_ang": 1.791, "bond_order": 0.57, "charge": -0.6, "hydrogen_bonds_accepted": 0, "angle_from_the_leaving_atom": 173}], "other_changing_bonds": [{"atoms": "O4–H17", "length_ang": 1.276, "bond_order": 0.37}, {"atoms": "O9–H17", "length_ang": 1.163, "bond_order": 0.47}]}, {"point": "the products' complex", "molecules": "GeH₄O₄F⁻ + GeH₄O₄ + 3 H₂O", "free_energy_at_25_C_kJ_per_mol": {"ωB97M-V": 13.5, "PBE0-D3(BJ)": 16.2, "r²SCAN-D4": 0.6, "LC-ωPBE-D3(BJ)": 26.3, "ωB97M-V in C-PCM": -2.2}, "energy_without_thermal_terms_by_ωB97M-V_kJ_per_mol": -91.3, "centre": "Ge6", "centre's_charge": 1.74, "centre's_neighbours": [{"atoms": "Ge6–O5", "group": "OH(Ge), which leaves", "length_ang": 3.777, "bond_order": 0, "charge": -0.86, "hydrogen_bonds_accepted": 1}, {"atoms": "Ge6–O7", "group": "OH", "length_ang": 1.819, "bond_order": 0.68, "charge": -0.85, "hydrogen_bonds_accepted": 1}, {"atoms": "Ge6–O8", "group": "OH", "length_ang": 1.866, "bond_order": 0.6, "charge": -0.87, "hydrogen_bonds_accepted": 1}, {"atoms": "Ge6–O9", "group": "OH", "length_ang": 1.807, "bond_order": 0.73, "charge": -0.89, "hydrogen_bonds_accepted": 0}, {"atoms": "Ge6–F10", "group": "F", "length_ang": 1.927, "bond_order": 0.42, "charge": -0.64, "hydrogen_bonds_accepted": 1}, {"atoms": "Ge6–O11", "group": "OH", "length_ang": 1.803, "bond_order": 0.71, "charge": -0.86, "hydrogen_bonds_accepted": 1}]}], "barrier": {"at_25_C_kJ_per_mol": {"ωB97M-V": 63.2, "PBE0-D3(BJ)": 58.4, "r²SCAN-D4": 49.3, "LC-ωPBE-D3(BJ)": 73.0, "ωB97M-V in C-PCM": 71.6}, "range_over_the_methods_kJ_per_mol": 23.7, "that_range_as_percent_of_ωB97M-V's_barrier": 38, "by_ωB97M-V_it_runs": "from the separate reactants to saddle 2", "its_parts_by_ωB97M-V_kJ_per_mol": {"energy_in_a_vacuum": -119.8, "the_continuum": 89.0, "zero_point_energy": 13.9, "thermal_enthalpy": -14.0, "minus_T_times_entropy": 93.9}, "the_same_rise_by_the_structures'_B3LYP-D4_kJ_per_mol": 48.1}, "rates": [{"celsius": 25, "barrier_by_ωB97M-V_kJ_per_mol": 63.2, "log10_of_the_rate_per_second_with_1_mol_per_L_of_etchant": {"ωB97M-V": 1.7, "PBE0-D3(BJ)": 2.6, "r²SCAN-D4": 4.2, "LC-ωPBE-D3(BJ)": 0.0, "ωB97M-V in C-PCM": 0.2}, "log10_of_the_dilute_rate_constant_from_the_separate_reactants_by_ωB97M-V_L_per_mol_s": 1.7}, {"celsius": 80, "barrier_by_ωB97M-V_kJ_per_mol": 79.2, "log10_of_the_rate_per_second_with_1_mol_per_L_of_etchant": {"ωB97M-V": 1.2, "PBE0-D3(BJ)": 1.9, "r²SCAN-D4": 4.5, "LC-ωPBE-D3(BJ)": -0.2, "ωB97M-V in C-PCM": 2.1}}], "another_path": {"mechanism": "associative: the centre takes a new group, and the bond breaks afterwards", "points": ["the reactants' complex", "saddle 1", "intermediate 1", {"point": "saddle 4", "what": "Between the two ends of its descents, Ge6–O5 breaks.", "unstable_mode_per_cm": "102i", "that_mode_mostly_changes": ["O5–Ge6"], "free_energy_at_25_C_kJ_per_mol": {"ωB97M-V": 68.3, "PBE0-D3(BJ)": 62.7, "r²SCAN-D4": 50.7, "LC-ωPBE-D3(BJ)": 79.7, "ωB97M-V in C-PCM": 49.3}, "energy_without_thermal_terms_by_ωB97M-V_kJ_per_mol": -34.8, "centre": "Ge6", "centre's_charge": 1.79, "centre's_neighbours": [{"atoms": "Ge6–O5", "group": "O(Ge), which leaves", "length_ang": 2.638, "bond_order": 0.13, "charge": -1.0, "hydrogen_bonds_accepted": 2}, {"atoms": "Ge6–O7", "group": "OH", "length_ang": 1.767, "bond_order": 0.78, "charge": -0.86, "hydrogen_bonds_accepted": 1, "angle_from_the_leaving_atom": 88}, {"atoms": "Ge6–O8", "group": "OH", "length_ang": 1.783, "bond_order": 0.75, "charge": -0.85, "hydrogen_bonds_accepted": 1, "angle_from_the_leaving_atom": 68}, {"atoms": "Ge6–O9", "group": "OH", "length_ang": 1.758, "bond_order": 0.83, "charge": -0.88, "hydrogen_bonds_accepted": 0, "angle_from_the_leaving_atom": 87}, {"atoms": "Ge6–F10", "group": "F", "length_ang": 1.786, "bond_order": 0.58, "charge": -0.6, "hydrogen_bonds_accepted": 0, "angle_from_the_leaving_atom": 165}]}, "the products' complex"], "barrier_at_25_C_kJ_per_mol": {"ωB97M-V": 68.3, "PBE0-D3(BJ)": 62.7, "r²SCAN-D4": 59.1, "LC-ωPBE-D3(BJ)": 79.7, "ωB97M-V in C-PCM": 69.0}}, "net_reaction": {"about": "That bond's reaction with the neutral reagent, between separate molecules in the continuum with no explicit water, each at 1 mol/L but for water, which is pure. Against eight measured equilibria, ωB97M-V's net reactions are 28 kJ/mol (109%) too favourable for the four in which HF replaces a borate's OH, and 6 (47%) off on average for the rest. Against the NBS tables (Wagman et al., J. Phys. Chem. Ref. Data 11, Suppl. 2, 1982), ωB97M-V in SMD hydrates a lone HF 14 kJ/mol (43%) too weakly, and a water 4 kJ/mol (16%) too strongly, which by itself makes the side with HF too high.", "smiles": "F + [OH][Ge]([OH])([OH])[O][Ge]([OH])([OH])[OH] >> [OH][Ge]([OH])([OH])[F] + [OH][Ge]([OH])([OH])[OH]", "free_energy_at_25_C_kJ_per_mol": {"ωB97M-V": -29.3, "PBE0-D3(BJ)": -27.7, "r²SCAN-D4": -31.4, "LC-ωPBE-D3(BJ)": -28.6, "CCSD(T)": -25.0, "ωB97M-V in C-PCM": -22.6}, "energy_without_thermal_terms_by_ωB97M-V_kJ_per_mol": -16.0}, "other_saddles_or_held_points": {"about": "These are the structures' own B3LYP-D4 energies, with no thermal terms, above the reactants' complex. None is on the paths above.", "list": [{"between": ["intermediate 1", "an adduct"], "is_a_saddle": true, "energy_kJ_per_mol": 43.0, "changing_bonds_ang": ["Ge–O 2.87"]}, {"between": ["an adduct", "an adduct"], "is_a_saddle": true, "energy_kJ_per_mol": 73.9, "changing_bonds_ang": ["O–H 1.30", "O–H 1.38", "O–H 1.09", "O–H 1.13"]}, {"between": ["the products' complex", "an adduct"], "is_a_saddle": true, "energy_kJ_per_mol": 76.8, "changing_bonds_ang": ["O–Ge 2.07", "O–H 1.26", "O–H 1.17"]}, {"between": ["an adduct", "an adduct"], "is_a_saddle": true, "energy_kJ_per_mol": 76.9, "changing_bonds_ang": ["O–H 1.24", "O–H 1.18"]}, {"between": ["intermediate 1", "an adduct"], "is_a_saddle": true, "energy_kJ_per_mol": 77.2, "changing_bonds_ang": ["O–H 1.36", "O–H 1.10", "O–H 1.30", "O–H 1.14"]}]}, "starts_in_the_search": 9575, "series": ["Ge–OGe(OH)₃, with OH or F on the centre, in which what changes is the number of F groups on the centre", "Ge(OH)₃ bound to a bridge or a halogen, in which what changes is the group that leaves", "M(OH)₃–OM(OH)₃, in which what changes is the element M", "Ge(OH)₃–OGe(OH)₃ with each etchant"], "structures_ang": {"the separate cluster": ["O -1.713 0.677 0.645", "Ge -0.489 -0.357 1.429", "O 0.066 0.239 2.997", "O -1.063 -1.975 1.843", "O 0.837 -0.387 0.258", "Ge 0.955 0.186 -1.424", "O 2.352 1.255 -1.607", "O -0.570 0.955 -1.904", "O 1.410 -1.136 -2.508", "H -2.595 0.633 1.051", "H 0.411 1.146 2.950", "H -1.401 -2.460 1.071", "H 2.268 2.072 -1.087", "H -1.192 0.974 -1.143", "H 0.725 -1.821 -2.571"], "the reactants' complex": ["O -1.247 0.013 2.114", "Ge -1.224 1.278 0.865", "O 0.290 2.187 0.834", "O -2.596 2.362 1.149", "O -1.572 0.588 -0.732", "Ge -0.854 -0.830 -1.547", "O -0.703 -0.449 -3.265", "O -1.918 -2.225 -1.403", "O 0.722 -1.200 -0.808", "F 2.062 1.021 -0.686", "O 3.153 0.365 1.643", "O 1.014 -1.395 1.954", "O 1.256 1.464 -3.179", "O -2.698 -2.219 1.207", "H -0.372 -0.478 2.150", "H 0.971 1.759 0.238", "H -2.567 2.784 2.023", "H 0.002 0.244 -3.368", "H -2.260 -2.288 -0.470", "H 1.296 -0.380 -0.782", "H 2.845 0.625 0.738", "H 3.999 -0.086 1.504", "H 0.871 -1.518 0.989", "H 1.802 -0.801 1.980", "H 1.616 1.336 -2.264", "H 2.007 1.307 -3.771", "H -3.645 -2.046 1.319", "H -2.251 -1.417 1.567"], "saddle 1": ["O -1.996 1.238 2.290", "Ge -1.703 0.837 0.594", "O -2.916 1.767 -0.285", "O -1.854 -0.915 0.323", "O -0.089 1.358 0.054", "Ge 1.514 0.617 0.257", "O 1.692 -0.520 1.626", "O 2.540 0.412 -1.190", "O 2.310 2.076 0.967", "F 0.515 -1.189 -0.783", "O -2.428 1.498 -2.926", "O 1.283 -3.147 0.773", "O -0.529 -0.456 -3.112", "O -0.025 0.030 3.718", "H -1.316 0.799 2.870", "H -2.774 1.692 -1.269", "H -1.019 -1.212 -0.117", "H 1.574 -1.470 1.387", "H 2.229 -0.367 -1.680", "H 3.255 1.927 1.124", "H -2.030 2.311 -3.271", "H -1.711 0.815 -2.990", "H 2.108 -3.564 0.482", "H 0.978 -2.608 0.005", "H -0.120 -0.726 -2.253", "H 0.215 -0.180 -3.668", "H 0.611 -0.201 2.997", "H -0.316 -0.821 4.077"], "intermediate 1": ["O 2.134 2.076 0.034", "Ge 1.330 0.809 0.973", "O -0.097 1.463 1.832", "O 2.585 0.341 2.134", "O 0.836 -0.536 -0.049", "Ge -0.678 -1.593 -0.023", "O -0.349 -2.089 -1.733", "O -0.056 -2.611 1.341", "O -1.755 -0.165 0.342", "F -2.230 -2.673 -0.056", "O -0.177 0.007 -3.487", "O 0.302 3.577 -1.272", "O 1.697 -1.945 3.306", "O -1.560 1.684 -1.766", "H 1.477 2.646 -0.451", "H -0.893 1.023 1.454", "H 2.314 -0.482 2.621", "H -1.032 -2.711 -2.028", "H -0.702 -3.299 1.567", "H -2.671 -0.456 0.479", "H 1.181 -1.747 4.102", "H 0.752 0.277 -3.540", "H -0.078 4.243 -0.679", "H -0.427 2.916 -1.423", "H -0.181 -0.776 -2.884", "H 1.028 -2.196 2.621", "H -1.667 1.090 -0.990", "H -1.082 1.125 -2.425"], "saddle 2": ["O -1.627 2.387 2.000", "Ge -0.850 1.962 0.436", "O 0.228 3.299 -0.059", "O -2.066 1.555 -0.704", "O 0.234 0.547 0.800", "Ge 2.048 0.125 0.293", "O 2.111 -0.942 1.743", "O 2.469 1.881 0.407", "O 1.575 -0.606 -1.278", "F 3.837 -0.269 -0.079", "O -0.796 0.036 -2.462", "O -3.321 -0.631 0.028", "O 0.292 -3.002 -0.673", "O -1.058 -1.488 1.064", "H -0.974 2.646 2.670", "H 1.160 2.987 0.049", "H -1.323 0.616 -1.829", "H 2.984 -1.364 1.786", "H 3.385 2.026 0.121", "H -0.422 -0.487 0.959", "H -1.280 -0.802 -2.495", "H 0.694 -0.296 -1.622", "H -2.902 0.237 -0.283", "H -3.586 -1.096 -0.779", "H 0.882 -2.259 -0.947", "H 0.878 -3.653 -0.257", "H -1.958 -1.268 0.663", "H -0.614 -2.140 0.447"], "intermediate 2": ["O -2.142 0.704 1.300", "Ge -0.757 -0.405 1.489", "O -0.071 -0.064 3.099", "O -1.040 -2.053 1.133", "O 0.539 0.223 0.315", "Ge 1.197 2.039 0.065", "O 2.798 1.334 -0.331", "O -0.003 2.231 -1.265", "O 0.746 2.321 1.782", "F 1.799 3.780 -0.139", "O -2.381 0.791 -1.439", "O 0.993 -1.480 -1.562", "O 1.134 -3.394 0.411", "O -1.731 -1.939 -1.450", "H -2.368 0.782 0.338", "H 0.304 0.840 3.058", "H 0.738 -0.419 -0.461", "H 3.419 2.041 -0.567", "H 0.041 3.123 -1.645", "H 0.898 3.246 2.032", "H -1.519 1.263 -1.479", "H -2.167 -0.162 -1.552", "H 0.057 -1.682 -1.792", "H 1.232 -2.226 -0.959", "H 0.329 -2.905 0.764", "H 1.828 -3.249 1.070", "H -1.563 -2.086 -0.471", "H -2.310 -2.656 -1.746"], "saddle 3": ["O -2.005 2.326 0.652", "Ge -0.476 1.908 -0.142", "O 0.346 3.480 -0.350", "O -0.633 0.975 -1.607", "O 0.629 0.979 0.950", "Ge 2.525 0.048 -0.525", "O 2.764 1.821 -0.608", "O 2.938 -0.703 1.030", "O 1.225 -0.598 -1.488", "F 3.976 -0.529 -1.402", "O -2.479 -1.000 -1.419", "O -3.162 -0.102 1.111", "O -0.290 -2.523 -0.382", "O -0.696 -1.184 1.935", "H -2.519 1.494 0.843", "H 1.289 3.287 -0.519", "H 0.337 0.146 -1.588", "H 3.403 2.048 -1.304", "H 2.311 -0.441 1.723", "H -0.527 -1.810 1.185", "H -1.856 -0.233 -1.543", "H -1.877 -1.718 -1.139", "H -3.055 -0.452 0.192", "H -2.398 -0.501 1.580", "H 0.091 -3.408 -0.479", "H 0.356 -1.893 -0.805", "H 0.158 0.208 1.363", "H -0.375 -1.625 2.736"], "the products' complex": ["O 3.765 1.509 -1.413", "Ge 2.538 0.477 -0.667", "O 2.134 1.310 0.842", "O 3.164 -1.155 -0.370", "O 1.111 0.378 -1.739", "Ge -0.507 -1.623 1.025", "O -0.543 -1.569 -0.793", "O 1.228 -2.309 1.071", "O -1.149 -3.071 1.895", "F -2.306 -0.936 1.057", "O 0.050 -0.128 1.865", "O -2.892 0.117 -1.369", "O -0.937 2.138 -1.239", "O -1.430 2.157 1.478", "H 4.084 1.162 -2.262", "H 1.404 0.805 1.290", "H 2.478 -1.656 0.164", "H -1.379 -1.181 -1.121", "H 1.224 -3.267 0.928", "H -2.109 -2.981 2.000", "H -0.616 0.600 1.797", "H -0.880 2.947 -1.769", "H -2.886 -0.140 -0.424", "H -2.288 0.890 -1.406", "H -0.130 1.609 -1.456", "H -1.276 2.221 0.505", "H -2.391 2.087 1.572", "H 0.540 -0.391 -1.463"], "saddle 4": ["O -0.251 0.403 3.525", "Ge -0.003 0.255 1.756", "O 1.736 0.647 1.670", "O -0.241 -1.498 1.381", "O -1.023 1.218 0.749", "Ge -1.214 0.531 -1.792", "O -0.673 -1.085 -1.323", "O -0.135 1.931 -1.557", "O -2.951 0.732 -1.614", "F -1.124 0.458 -3.574", "O 1.923 -1.566 -1.627", "O 2.129 -2.798 0.857", "O 2.445 1.071 -1.000", "O -3.593 1.104 0.995", "H -1.158 0.173 3.783", "H 2.031 0.815 0.745", "H -0.544 -1.532 0.444", "H 0.304 -1.251 -1.505", "H -0.244 2.066 -0.578", "H -3.256 0.869 -0.677", "H 2.084 -2.056 -0.786", "H 2.264 -0.659 -1.456", "H 1.277 -2.390 1.148", "H 1.961 -3.752 0.843", "H 1.614 1.474 -1.344", "H 3.166 1.658 -1.273", "H -3.940 1.993 1.163", "H -2.586 1.191 1.046"]}, "run_times": ["search by a learned potential (OrbMol-v2) plus a model of solvation (28 atoms): 674 s on 32 vCPUs (AMD EPYC).", "convergence of saddles, with the descents to their ends, by B3LYP-D4 in C-PCM water, in PySCF, 11 runs (28 atoms): 262 to 1,641 s each on 16 vCPUs (AMD EPYC, Intel Xeon).", "relaxation of the lowest candidates by B3LYP-D4 in C-PCM water, in PySCF, 5 runs (28 atoms): 55 to 664 s each on 16 vCPUs (AMD EPYC, Intel Xeon).", "vibrations by B3LYP-D4 in C-PCM water, in PySCF, 8 runs (28 atoms): 792 to 1,060 s each on 32 vCPUs (AMD EPYC, Intel Xeon).", "def2-TZVPD single points in PySCF, in four functionals in SMD water, and in ωB97M-V also in C-PCM and a vacuum, 12 runs (28 atoms): 781 to 1,440 s each on 8 vCPUs (AMD EPYC, Intel Xeon).", "search by a learned potential (OrbMol-v2) plus a model of solvation, 2 runs (13 to 15 atoms): 130 to 417 s each on 16 vCPUs (AMD EPYC).", "relaxation of the lowest candidates by B3LYP-D4 in C-PCM water, in PySCF (15 atoms): 366 s on 8 vCPUs (Intel Xeon).", "vibrations by B3LYP-D4 in C-PCM water, in PySCF (15 atoms): 256 s on 16 vCPUs (AMD EPYC).", "relaxation of the lowest candidates by B3LYP-D4 in C-PCM water, in PySCF, 4 runs (2 to 13 atoms): 12 to 125 s each on 4 vCPUs (AMD EPYC, Intel Xeon).", "vibrations by B3LYP-D4 in C-PCM water, in PySCF, 4 runs (2 to 13 atoms): 7 to 176 s each on 4 vCPUs (AMD EPYC).", "search by a learned potential (OrbMol-v2) plus a model of solvation, 3 runs (2 to 9 atoms): 11 to 198 s each on 4 vCPUs (AMD EPYC, Intel Xeon).", "def2-TZVPD single points in PySCF, in four functionals in SMD water, and in ωB97M-V also in C-PCM and a vacuum, 5 runs (2 to 15 atoms): 11 to 336 s each on 4 vCPUs (AMD EPYC)."]}